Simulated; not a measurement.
{"formula": "MnAl5", "space_group": "P-62m", "property": "Bader charges", "method": {"name": "r²SCAN, with Bader's analysis of the density", "program": "our DFT code", "known_error": "In our tests on over 100 crystals, our DFT code's and VASP's mean charges of an element differed by 0.01 e in the median, and by about 0.3 e at most, in perchlorates, where our DFT code's match a calculation with all the electrons."}, "notes": ["Sites are numbered by element in the order of the structure's list, and are given only where an element's atoms differ by 0.05 e or more.", "A Bader charge is not an oxidation state: in a salt it's usually smaller, and in an alloy it also counts how the atoms share the space.", "Our own script averages the atoms' charges, and gives any maximum of the density on a bond between two like atoms of a non-metal or metalloid to those atoms.", "Electrons between the atoms, as in an electride, count as an atom's unless the density has a maximum there.", "The remaining notes are on the crystal's structure and ground state.", "r²SCAN can give a metal moments that are too large, or that the real one lacks, and can choose the wrong order."], "caution": "The crystal's structure or ground state is in some doubt; see the notes after the results.", "values": {"mean_charges_e": {"Mn": -0.72, "Al": 0.14}, "charges_of_unlike_sites_e": {"Al1": 0.37, "Al2": 0.0}, "mean_basin_volumes_Å3": {"Mn": 17.1, "Al": 14.4}}, "structure": {"cell": {"a": 4.754, "c": 4.561}, "sites": [["Mn", "1a", 0, 0, 0], ["Al", "2c", "1/3", "2/3", 0], ["Al", "3g", 0.3209, 0, 0.5]], "relaxed_in": "r²SCAN", "starting_structure": "a calculated one from the Alexandria database"}, "ground_state": {"method": "r²SCAN", "program": "our DFT code", "energy_above_hull_meV_per_atom": 62, "magnetic_order": "antiferromagnetic"}, "notes_on_the_results": {"notes": ["The remaining notes are on the crystal's structure and ground state.", "A non-collinear magnetic order, of which none was calculated, is likely to be lower.", "In its magnetic order, a distortion strains the crystal by up to 0.5% and shifts atoms by up to 0.01 Å, which is averaged out in the structure that is given."]}, "run_times": {"this_property": ["Our DFT code, r²SCAN single point with Bader charges (12 atoms, 540 k-points, spin-polarised): 36 s on 16 vCPUs (AMD EPYC)."]}}